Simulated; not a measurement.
{"series": "Ions by the loss of L from GaH2L (L neutral), in the gas", "what_changes": "the ligand L", "about": "These values are gathered from the members' own records, and the series may have further members that aren't given here. A pair of members is compared in the methods that have both. The methods disagree on it if two put it in opposite orders, each by more than any stated margin, and it's otherwise too close to tell if one is within that margin. Signs are counted likewise. A percentage is null where the mean size is within the margin. Agreement between methods doesn't show that they're right.", "quantities": [{"quantity": "the threshold at 0 K of dissociative ionisation, in eV", "methods_and_checks": ["A threshold is the least energy that an electron has to bring for the parts at rest, with no barrier or resonance calculated, and a negative one means that the step gives out energy. Single points in PySCF, in a triple-zeta basis with diffuse functions (quadruple zeta for CCSD(T)), on ωB97X-D3(BJ) structures, with a shared spin–orbit shift and, unless the value is vertical, zero-point energy. A member may never have been made. Each ion has the lowest form that any start reached. Other isomers weren't searched for, and may lie lower. The check that follows covers only the members that are marked as within it. On 16 measured thresholds of dissociative ionisation (of halomethanes, three hydrides and three carbonyls), ωB97M-V is off by a mean of 0.25 eV (2.1%), which passes the limit of 3% that was set beforehand, as do its trends."], "members": [{"member": "e⁻ + GaH2(PH3) → GaH2⁺ + PH3 + 2 e⁻ (L = PH3, phosphine)", "ωB97M-V": 7.35, "PBE0-D3(BJ)": 7.6, "r²SCAN-D4": 7.76, "B2GP-PLYP-D3(BJ)": 7.45, "CCSD(T)": 7.45}, {"member": "e⁻ + GaH2(AsH3) → GaH2⁺ + AsH3 + 2 e⁻ (L = AsH3, arsine)", "ωB97M-V": 7.24, "PBE0-D3(BJ)": 7.46, "r²SCAN-D4": 7.6, "B2GP-PLYP-D3(BJ)": 7.35, "CCSD(T)": 7.34}, {"member": "e⁻ + GaH2(NH3) → GaH2⁺ + NH3 + 2 e⁻ (L = NH3, ammine)", "ωB97M-V": 7.62, "PBE0-D3(BJ)": 7.76, "r²SCAN-D4": 7.92, "B2GP-PLYP-D3(BJ)": 7.65, "CCSD(T)": 7.7}, {"member": "e⁻ + GaH2(NMe3) → GaH2⁺ + NMe3 + 2 e⁻ (L = NMe3, trimethylamine)", "ωB97M-V": 7.85, "PBE0-D3(BJ)": 7.95, "r²SCAN-D4": 8.14, "B2GP-PLYP-D3(BJ)": 7.93, "CCSD(T)": 8.01}, {"member": "e⁻ + GaH2(OH2) → GaH2⁺ + H2O + 2 e⁻ (L = OH2, aqua)", "ωB97M-V": 7.33, "PBE0-D3(BJ)": 7.42, "r²SCAN-D4": 7.59, "B2GP-PLYP-D3(BJ)": 7.32, "CCSD(T)": 7.37}], "agreement": {"margin": 0.05, "all methods": {"on_each_member's_sign": {"agree": 5, "disagree": 0}, "on_each_pair's_order": {"agree": 8, "disagree": 0, "too_close_to_tell": 2}}, "PBE0-D3(BJ) against ωB97M-V": {"on_each_member's_sign": {"agree": 5, "disagree": 0}, "on_each_pair's_order": {"agree": 8, "disagree": 0, "too_close_to_tell": 2}, "mean_difference": 0.16, "mean_absolute_difference_as_percent_of_the_mean_size": 2.1, "mean_absolute_difference_in_changes_between_members_as_percent_of_their_mean_size": 29.1}, "r²SCAN-D4 against ωB97M-V": {"on_each_member's_sign": {"agree": 5, "disagree": 0}, "on_each_pair's_order": {"agree": 8, "disagree": 0, "too_close_to_tell": 2}, "mean_difference": 0.324, "mean_absolute_difference_as_percent_of_the_mean_size": 4.3, "mean_absolute_difference_in_changes_between_members_as_percent_of_their_mean_size": 24.5}, "B2GP-PLYP-D3(BJ) against ωB97M-V": {"on_each_member's_sign": {"agree": 5, "disagree": 0}, "on_each_pair's_order": {"agree": 8, "disagree": 0, "too_close_to_tell": 2}, "mean_difference": 0.062, "mean_absolute_difference_as_percent_of_the_mean_size": 0.9, "mean_absolute_difference_in_changes_between_members_as_percent_of_their_mean_size": 20.5}, "CCSD(T) against ωB97M-V": {"on_each_member's_sign": {"agree": 5, "disagree": 0}, "on_each_pair's_order": {"agree": 8, "disagree": 0, "too_close_to_tell": 2}, "mean_difference": 0.096, "mean_absolute_difference_as_percent_of_the_mean_size": 1.3, "mean_absolute_difference_in_changes_between_members_as_percent_of_their_mean_size": 17.2}}}, {"quantity": "the threshold at 0 K of dissociative attachment, with the electron on what remains, in eV", "methods_and_checks": ["A threshold is the least energy that an electron has to bring for the parts at rest, with no barrier or resonance calculated, and a negative one means that the step gives out energy. Single points in PySCF, in a triple-zeta basis with diffuse functions (quadruple zeta for CCSD(T)), on ωB97X-D3(BJ) structures, with a shared spin–orbit shift and, unless the value is vertical, zero-point energy. A member may never have been made. Each ion has the lowest form that any start reached. Other isomers weren't searched for, and may lie lower. Thresholds of attachment aren't checked against measurements."], "members": [{"member": "e⁻ + GaH2(PH3) → GaH2⁻ + PH3 (L = PH3, phosphine)", "ωB97M-V": -0.79, "PBE0-D3(BJ)": -0.57, "r²SCAN-D4": -0.51, "B2GP-PLYP-D3(BJ)": -0.57, "CCSD(T)": -0.74}, {"member": "e⁻ + GaH2(AsH3) → GaH2⁻ + AsH3 (L = AsH3, arsine)", "ωB97M-V": -0.9, "PBE0-D3(BJ)": -0.7, "r²SCAN-D4": -0.66, "B2GP-PLYP-D3(BJ)": -0.68, "CCSD(T)": -0.85}, {"member": "e⁻ + GaH2(NH3) → GaH2⁻ + NH3 (L = NH3, ammine)", "ωB97M-V": -0.52, "PBE0-D3(BJ)": -0.4, "r²SCAN-D4": -0.34, "B2GP-PLYP-D3(BJ)": -0.38, "CCSD(T)": -0.49}, {"member": "e⁻ + GaH2(NMe3) → GaH2⁻ + NMe3 (L = NMe3, trimethylamine)", "ωB97M-V": -0.29, "PBE0-D3(BJ)": -0.21, "r²SCAN-D4": -0.12, "B2GP-PLYP-D3(BJ)": -0.09, "CCSD(T)": -0.18}, {"member": "e⁻ + GaH2(OH2) → GaH2⁻ + H2O (L = OH2, aqua)", "ωB97M-V": -0.81, "PBE0-D3(BJ)": -0.74, "r²SCAN-D4": -0.67, "B2GP-PLYP-D3(BJ)": -0.71, "CCSD(T)": -0.82}], "agreement": {"margin": 0.05, "all methods": {"on_each_member's_sign": {"agree": 5, "disagree": 0}, "on_each_pair's_order": {"agree": 8, "disagree": 0, "too_close_to_tell": 2}}, "PBE0-D3(BJ) against ωB97M-V": {"on_each_member's_sign": {"agree": 5, "disagree": 0}, "on_each_pair's_order": {"agree": 8, "disagree": 0, "too_close_to_tell": 2}, "mean_difference": 0.138, "mean_absolute_difference_as_percent_of_the_mean_size": 20.8, "mean_absolute_difference_in_changes_between_members_as_percent_of_their_mean_size": 27.8}, "r²SCAN-D4 against ωB97M-V": {"on_each_member's_sign": {"agree": 5, "disagree": 0}, "on_each_pair's_order": {"agree": 8, "disagree": 0, "too_close_to_tell": 2}, "mean_difference": 0.202, "mean_absolute_difference_as_percent_of_the_mean_size": 30.5, "mean_absolute_difference_in_changes_between_members_as_percent_of_their_mean_size": 23.2}, "B2GP-PLYP-D3(BJ) against ωB97M-V": {"on_each_member's_sign": {"agree": 5, "disagree": 0}, "on_each_pair's_order": {"agree": 8, "disagree": 0, "too_close_to_tell": 2}, "mean_difference": 0.176, "mean_absolute_difference_as_percent_of_the_mean_size": 26.6, "mean_absolute_difference_in_changes_between_members_as_percent_of_their_mean_size": 21.2}, "CCSD(T) against ωB97M-V": {"on_each_member's_sign": {"agree": 5, "disagree": 0}, "on_each_pair's_order": {"agree": 8, "disagree": 0, "too_close_to_tell": 2}, "mean_difference": 0.046, "mean_absolute_difference_as_percent_of_the_mean_size": 7.6, "mean_absolute_difference_in_changes_between_members_as_percent_of_their_mean_size": 17.2}}}]}